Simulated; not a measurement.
{"formula": "CrTi2F9", "space_group": "C2", "property": "a calculation that gave no result", "of": {"calculation": "piezoelectricity"}, "method": {"name": "piezoelectricity, for the crystal as relaxed in r²SCAN+U (U = 1 eV on Cr and 1.4 eV on Ti)", "program": "dft"}, "notes": ["Perturbation theory here doesn't take r²SCAN+U with spin. So this calculation moves atoms for the vibrations and the Born charges, and takes the electronic permittivity from HSE06, or failing that from PBEsol. It also repeats the whole in PBEsol, for comparison.", "The remaining notes are on the crystal's structure and ground state.", "In our tests on five chlorides and bromides, the gap in r²SCAN with a U was up to 1.5 eV too narrow. We have tested no fluoride, whose gap may be several eV too narrow.", "r²SCAN+U can choose the wrong magnetic order, or give one to a crystal that really has none.", "With a U, an order of the d orbitals can distort a crystal far more than it really does."], "structure": {"cell": {"a": 9.56, "b": 5.506, "c": 6.759, "beta": 90.37}, "sites": [["Cr", "2a", 0, 0, 0], ["Ti", "4c", 0.1666, 0.5024, 0.3289], ["F", "2b", 0, 0.5088, 0.5], ["F", "4c", 0.0829, 0.2409, 0.1624], ["F", "4c", 0.0842, 0.7491, 0.1613], ["F", "4c", 0.1611, 0.997, 0.8375], ["F", "4c", 0.2499, 0.2683, 0.502]], "relaxed_in": "r²SCAN+U (U = 1 eV on Cr and 1.4 eV on Ti)", "starting_structure": "a calculated one, made by putting other elements into a structure from the Materials Project or the Crystallography Open Database and relaxing it with the learned potential PET-OMat"}, "ground_state": {"method": "r²SCAN+U", "program": "dft", "energy_above_hull_meV_per_atom": 13, "magnetic_order": "ferrimagnetic"}, "notes_on_the_results": {"notes": ["Under a small strain the magnetic atoms' orbitals changed their filling, so the response couldn't be followed.", "The remaining notes are on the crystal's structure and ground state.", "The crystal's relaxation began in space group P-3m1 with 12 atoms in the primitive cell, and didn't keep that symmetry."]}, "run_times": {"this_calculation": ["r²SCAN+U finite-difference Γ-point phonons with their ground state (12 atoms, 144 k-points, spin-polarised): 30 min on 16 vCPUs (AMD EPYC).", "r²SCAN+U single point with Berry-phase polarisation, 46 runs (12 atoms, spin-polarised): from 23 s (180 k-points) to 77 s (294 k-points) on 16 vCPUs (AMD EPYC), summing to 39 min.", "HSE06 single point (12 atoms, 48 k-points, spin-polarised): 4.6 min on 16 vCPUs (AMD EPYC).", "HSE06 DFPT permittivity and Born charges with their ground state (12 atoms, 48 k-points, further k-points of its own for the field's response, spin-polarised): 3.9 min on 32 vCPUs (AMD EPYC).", "Together these used 22 vCPU-hours."]}}